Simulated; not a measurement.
{"material": "amorphous B₀.₇Sr₀.₃O₁.₃₅ on 4H-SiC", "family": "amorphous insulators on GaN and silicon carbide", "design": {"channel": "4H-SiC", "host": "B", "guest": "Sr", "share": 0.3, "nitrogen": 0}, "what": "one periodic stack of amorphous B₀.₇Sr₀.₃O₁.₃₅ and 4H-SiC(0001), with two interfaces", "formula": "Sr15B34C120H24O78Si120", "method": "Quenched from the melt with the learned potential PET-MAD, and partly relaxed in r²SCAN with the channel's inner planes held. The barriers use this stack's line-up, HSE06 edges for the channel, and dielectric-dependent PBE0 edges for the vibrating glass. The channel is two mirrored halves, whose backs are capped with hydrogen and face each other across a gap.", "check_against_measurements": {"summary": "Barriers for holes were compared with 18 photoemission values from three groups, mostly of simple oxides on GaN. A change of insulator within one group's values was 0.63 eV off, against 1.03 eV for predicting no change, but among the metal oxides alone it was hardly better than predicting no change. Barriers for electrons failed the same check (1.6 eV off, no better than no change), and oxynitrides, the interface's own dipole and the other properties are unchecked.", "properties": {"barrier for holes": {"bar": "missed, with an error in a change of 0.63 eV, where 0.5 was allowed and predicting no change gives 1.03", "least_change_taken_as_resolved": "0.65 eV"}}, "failed": {"barrier for electrons": "an error in a change of 1.63 eV, against a bar of 0.50 and 1.60 for predicting no change"}}, "known_limit": "Against 12 measured cases on GaN and SiC, ten of this method's conduction edges were within about 0.8 eV, as often high as low. MgO's was about 3 eV too low, and that of an oxide of Al and Ti 1.5 eV too high. So a change in the barrier for electrons between insulators was no better than predicting none.", "caveats": ["By our own rule, a cell is partly crystallised if its cations' strongest Bragg peak is over half a perfect crystal's. Glassy ones have 0.15 to 0.4 of it, and some lie between.", "The hybrid's gaps of these glasses can miss those of real films by about 2 eV either way. Silica's is 9.9 eV against a measured 8.9 (Afanas'ev and Stesmans, 2000), and MgO's barriers on GaN are 2.3 eV for holes and 0.1 for electrons, against a measured 1.2 and 2.8 (Supardan and colleagues, 2019)."], "quench_ps": 13.8, "partly_crystallised": false, "strongest_bragg_peak_of_the_cations": 0.166, "barriers_ev": {"electrons": 2.317, "holes": 2.474}, "r2scan_gap_at_one_k_point_ev": 2.56, "largest_force_left_ev_angstrom": 0.167, "structure_from_learned_potential": {"lattice_angstrom": [[9.228, 5.328, 0.0], [-9.228, 5.328, 0.0], [0.0, 0.0, 48.168]], "sites_fractional": [["Si", 0.0006, 0.5083, 0.5695], ["Si", 0.1637, 0.8341, 0.569], ["Si", 0.004, 0.0074, 0.5689], ["Si", 0.1667, 0.3322, 0.5692], ["Si", 0.3375, 0.6708, 0.5691], ["Si", 0.3281, 0.1701, 0.5684], ["Si", 0.4993, 0.5004, 0.5719], ["Si", 0.6617, 0.8329, 0.5694], ["Si", 0.5031, 0.0077, 0.5687], ["Si", 0.6653, 0.3321, 0.5686], ["Si", 0.8376, 0.6709, 0.5675], ["Si", 0.8262, 0.1691, 0.5708], ["C", 0.1693, 0.6699, 0.5562], ["C", 0.332, 0.002, 0.5572], ["C", 0.1658, 0.1701, 0.5539], ["C", 0.3334, 0.5015, 0.5569], ["C", 0.4996, 0.8381, 0.5557], ["C", 0.4991, 0.3349, 0.5568], ["C", 0.6665, 0.6678, 0.5569], ["C", 0.8313, 0.0023, 0.5581], ["C", 0.6664, 0.1688, 0.5544], ["C", 0.8322, 0.5006, 0.5556], ["C", 0.0017, 0.839, 0.5552], ["C", 0.9983, 0.3362, 0.5585], ["Si", 0.1673, 0.667, 0.5168], ["Si", 0.3329, 0.0001, 0.517], ["Si", 0.1667, 0.1674, 0.5159], ["Si", 0.3335, 0.4999, 0.5173], ["Si", 0.4999, 0.8343, 0.5166], ["Si", 0.4998, 0.334, 0.5172], ["Si", 0.6662, 0.6665, 0.5172], ["Si", 0.8327, 0.0004, 0.5175], ["Si", 0.6668, 0.1669, 0.5162], ["Si", 0.8329, 0.4995, 0.5166], ["Si", 0.0005, 0.8348, 0.5164], ["Si", 0.9994, 0.3338, 0.5176], ["C", 0.1667, 0.5, 0.5037], ["C", 0.3333, 0.8333, 0.5037], ["C", 0.1667, 1.0, 0.5037], ["C", 0.3333, 0.3333, 0.5037], ["C", 0.5, 0.6667, 0.5037], ["C", 0.5, 0.1667, 0.5037], ["C", 0.6667, 0.5, 0.5037], ["C", 0.8333, 0.8333, 0.5037], ["C", 0.6667, 1.0, 0.5037], ["C", 0.8333, 0.3333, 0.5037], ["C", 0.0, 0.6667, 0.5037], ["C", 0.0, 0.1667, 0.5037], ["Si", 0.1667, 0.5, 0.4644], ["Si", 0.3333, 0.8333, 0.4644], ["Si", 0.1667, 1.0, 0.4644], ["Si", 0.3333, 0.3333, 0.4644], ["Si", 0.5, 0.6667, 0.4644], ["Si", 0.5, 0.1667, 0.4644], ["Si", 0.6667, 0.5, 0.4644], ["Si", 0.8333, 0.8333, 0.4644], ["Si", 0.6667, 1.0, 0.4644], ["Si", 0.8333, 0.3333, 0.4644], ["Si", 0.0, 0.6667, 0.4644], ["Si", 0.0, 0.1667, 0.4644], ["C", 0.1667, 0.6667, 0.4513], ["C", 0.3333, 0.0, 0.4513], ["C", 0.1667, 0.1667, 0.4513], ["C", 0.3333, 0.5, 0.4513], ["C", 0.5, 0.8333, 0.4513], ["C", 0.5, 0.3333, 0.4513], ["C", 0.6667, 0.6667, 0.4513], ["C", 0.8333, 0.0, 0.4513], ["C", 0.6667, 0.1667, 0.4513], ["C", 0.8333, 0.5, 0.4513], ["C", 0.0, 0.8333, 0.4513], ["C", 0.0, 0.3333, 0.4513], ["Si", 0.1667, 0.6667, 0.4121], ["Si", 0.3333, 0.0, 0.4121], ["Si", 0.1667, 0.1667, 0.4121], ["Si", 0.3333, 0.5, 0.4121], ["Si", 0.5, 0.8333, 0.4121], ["Si", 0.5, 0.3333, 0.4121], ["Si", 0.6667, 0.6667, 0.4121], ["Si", 0.8333, 0.0, 0.4121], ["Si", 0.6667, 0.1667, 0.4121], ["Si", 0.8333, 0.5, 0.4121], ["Si", 0.0, 0.8333, 0.4121], ["Si", 0.0, 0.3333, 0.4121], ["C", 1.0, 0.5, 0.3992], ["C", 0.1667, 0.8333, 0.3992], ["C", 0.0, 0.0, 0.3992], ["C", 0.1667, 0.3333, 0.3992], ["C", 0.3333, 0.6667, 0.3992], ["C", 0.3333, 0.1667, 0.3992], ["C", 0.5, 0.5, 0.3992], ["C", 0.6667, 0.8333, 0.3992], ["C", 0.5, 1.0, 0.3992], ["C", 0.6667, 0.3333, 0.3992], ["C", 0.8333, 0.6667, 0.3992], ["C", 0.8333, 0.1667, 0.3992], ["Si", 1.0, 0.5, 0.3598], ["Si", 0.1667, 0.8333, 0.3598], ["Si", 0.0, 0.0, 0.3598], ["Si", 0.1667, 0.3333, 0.3598], ["Si", 0.3333, 0.6667, 0.3598], ["Si", 0.3333, 0.1667, 0.3598], ["Si", 0.5, 0.5, 0.3598], ["Si", 0.6667, 0.8333, 0.3598], ["Si", 0.5, 1.0, 0.3598], ["Si", 0.6667, 0.3333, 0.3598], ["Si", 0.8333, 0.6667, 0.3598], ["Si", 0.8333, 0.1667, 0.3598], ["C", 0.1667, 0.6667, 0.3467], ["C", 0.3333, 0.0, 0.3467], ["C", 0.1667, 0.1667, 0.3467], ["C", 0.3333, 0.5, 0.3467], ["C", 0.5, 0.8333, 0.3467], ["C", 0.5, 0.3333, 0.3467], ["C", 0.6667, 0.6667, 0.3467], ["C", 0.8333, 0.0, 0.3467], ["C", 0.6667, 0.1667, 0.3467], ["C", 0.8333, 0.5, 0.3467], ["C", 0.0, 0.8333, 0.3467], ["C", 0.0, 0.3333, 0.3467], ["H", 0.1667, 0.6667, 0.3245], ["H", 0.3333, 0.0, 0.3245], ["H", 0.1667, 0.1667, 0.3245], ["H", 0.3333, 0.5, 0.3245], ["H", 0.5, 0.8333, 0.3245], ["H", 0.5, 0.3333, 0.3245], ["H", 0.6667, 0.6667, 0.3245], ["H", 0.8333, 0.0, 0.3245], ["H", 0.6667, 0.1667, 0.3245], ["H", 0.8333, 0.5, 0.3245], ["H", 0.0, 0.8333, 0.3245], ["H", 0.0, 0.3333, 0.3245], ["Si", 0.003, 0.5053, 0.0012], ["Si", 0.167, 0.8338, 0.9982], ["Si", 0.0029, 0.0017, 0.002], ["Si", 0.1548, 0.3293, 0.9998], ["Si", 0.3259, 0.6637, 0.0003], ["Si", 0.3274, 0.1682, 0.9999], ["Si", 0.5019, 0.5007, 0.9991], ["Si", 0.6672, 0.8386, 0.0005], ["Si", 0.5075, 0.0024, 0.9994], ["Si", 0.6652, 0.3388, 0.9995], ["Si", 0.8276, 0.6636, 0.9992], ["Si", 0.836, 0.1712, 0.0038], ["C", 0.1666, 0.6709, 0.0141], ["C", 0.3363, 0.0027, 0.0108], ["C", 0.1651, 0.1694, 0.0141], ["C", 0.3297, 0.4964, 0.011], ["C", 0.4969, 0.8318, 0.0125], ["C", 0.4963, 0.3324, 0.013], ["C", 0.6651, 0.6701, 0.0129], ["C", 0.8347, 0.0014, 0.0141], ["C", 0.6668, 0.1709, 0.0131], ["C", 0.8332, 0.5014, 0.013], ["C", 0.9982, 0.8313, 0.0121], ["C", 0.9996, 0.3381, 0.015], ["Si", 0.1666, 0.6679, 0.0526], ["Si", 0.3341, 0.0004, 0.0515], ["Si", 0.1668, 0.1678, 0.0528], ["Si", 0.3327, 0.4989, 0.0516], ["Si", 0.499, 0.8327, 0.0522], ["Si", 0.4991, 0.3329, 0.0521], ["Si", 0.6664, 0.6674, 0.0521], ["Si", 0.8336, 0.9996, 0.053], ["Si", 0.6661, 0.1679, 0.0525], ["Si", 0.8333, 0.5003, 0.0522], ["Si", 0.9994, 0.8321, 0.0519], ["Si", 0.0005, 0.3346, 0.0533], ["C", 0.1667, 0.5, 0.0652], ["C", 0.3333, 0.8333, 0.0652], ["C", 0.1667, 1.0, 0.0652], ["C", 0.3333, 0.3333, 0.0652], ["C", 0.5, 0.6667, 0.0652], ["C", 0.5, 0.1667, 0.0652], ["C", 0.6667, 0.5, 0.0652], ["C", 0.8333, 0.8333, 0.0652], ["C", 0.6667, 1.0, 0.0652], ["C", 0.8333, 0.3333, 0.0652], ["C", 0.0, 0.6667, 0.0652], ["C", 0.0, 0.1667, 0.0652], ["Si", 0.1667, 0.5, 0.1045], ["Si", 0.3333, 0.8333, 0.1045], ["Si", 0.1667, 1.0, 0.1045], ["Si", 0.3333, 0.3333, 0.1045], ["Si", 0.5, 0.6667, 0.1045], ["Si", 0.5, 0.1667, 0.1045], ["Si", 0.6667, 0.5, 0.1045], ["Si", 0.8333, 0.8333, 0.1045], ["Si", 0.6667, 1.0, 0.1045], ["Si", 0.8333, 0.3333, 0.1045], ["Si", 0.0, 0.6667, 0.1045], ["Si", 0.0, 0.1667, 0.1045], ["C", 0.1667, 0.6667, 0.1176], ["C", 0.3333, 0.0, 0.1176], ["C", 0.1667, 0.1667, 0.1176], ["C", 0.3333, 0.5, 0.1176], ["C", 0.5, 0.8333, 0.1176], ["C", 0.5, 0.3333, 0.1176], ["C", 0.6667, 0.6667, 0.1176], ["C", 0.8333, 0.0, 0.1176], ["C", 0.6667, 0.1667, 0.1176], ["C", 0.8333, 0.5, 0.1176], ["C", 0.0, 0.8333, 0.1176], ["C", 0.0, 0.3333, 0.1176], ["Si", 0.1667, 0.6667, 0.1568], ["Si", 0.3333, 0.0, 0.1568], ["Si", 0.1667, 0.1667, 0.1568], ["Si", 0.3333, 0.5, 0.1568], ["Si", 0.5, 0.8333, 0.1568], ["Si", 0.5, 0.3333, 0.1568], ["Si", 0.6667, 0.6667, 0.1568], ["Si", 0.8333, 0.0, 0.1568], ["Si", 0.6667, 0.1667, 0.1568], ["Si", 0.8333, 0.5, 0.1568], ["Si", 0.0, 0.8333, 0.1568], ["Si", 0.0, 0.3333, 0.1568], ["C", 1.0, 0.5, 0.1698], ["C", 0.1667, 0.8333, 0.1698], ["C", 0.0, 0.0, 0.1698], ["C", 0.1667, 0.3333, 0.1698], ["C", 0.3333, 0.6667, 0.1698], ["C", 0.3333, 0.1667, 0.1698], ["C", 0.5, 0.5, 0.1698], ["C", 0.6667, 0.8333, 0.1698], ["C", 0.5, 1.0, 0.1698], ["C", 0.6667, 0.3333, 0.1698], ["C", 0.8333, 0.6667, 0.1698], ["C", 0.8333, 0.1667, 0.1698], ["Si", 1.0, 0.5, 0.2091], ["Si", 0.1667, 0.8333, 0.2091], ["Si", 0.0, 0.0, 0.2091], ["Si", 0.1667, 0.3333, 0.2091], ["Si", 0.3333, 0.6667, 0.2091], ["Si", 0.3333, 0.1667, 0.2091], ["Si", 0.5, 0.5, 0.2091], ["Si", 0.6667, 0.8333, 0.2091], ["Si", 0.5, 1.0, 0.2091], ["Si", 0.6667, 0.3333, 0.2091], ["Si", 0.8333, 0.6667, 0.2091], ["Si", 0.8333, 0.1667, 0.2091], ["C", 0.1667, 0.6667, 0.2222], ["C", 0.3333, 0.0, 0.2222], ["C", 0.1667, 0.1667, 0.2222], ["C", 0.3333, 0.5, 0.2222], ["C", 0.5, 0.8333, 0.2222], ["C", 0.5, 0.3333, 0.2222], ["C", 0.6667, 0.6667, 0.2222], ["C", 0.8333, 0.0, 0.2222], ["C", 0.6667, 0.1667, 0.2222], ["C", 0.8333, 0.5, 0.2222], ["C", 0.0, 0.8333, 0.2222], ["C", 0.0, 0.3333, 0.2222], ["H", 0.1667, 0.6667, 0.2444], ["H", 0.3333, 0.0, 0.2444], ["H", 0.1667, 0.1667, 0.2444], ["H", 0.3333, 0.5, 0.2444], ["H", 0.5, 0.8333, 0.2444], ["H", 0.5, 0.3333, 0.2444], ["H", 0.6667, 0.6667, 0.2444], ["H", 0.8333, 0.0, 0.2444], ["H", 0.6667, 0.1667, 0.2444], ["H", 0.8333, 0.5, 0.2444], ["H", 0.0, 0.8333, 0.2444], ["H", 0.0, 0.3333, 0.2444], ["B", 0.4984, 0.7311, 0.617], ["O", 0.5785, 0.1823, 0.7269], ["Sr", 0.421, 0.7415, 0.9184], ["O", 0.9087, 0.8138, 0.8347], ["Sr", 0.3245, 0.0205, 0.6382], ["O", 0.8699, 0.0879, 0.8891], ["O", 0.9167, 0.1541, 0.812], ["O", 0.9394, 0.2481, 0.9267], ["O", 0.3245, 0.9107, 0.9256], ["O", 0.6655, 0.4924, 0.9258], ["O", 0.7007, 0.016, 0.9269], ["O", 0.4998, 0.5043, 0.6052], ["B", 0.8123, 0.1405, 0.9104], ["O", 0.353, 0.2598, 0.9023], ["O", 0.6648, 0.2388, 0.7736], ["B", 0.7888, 0.0204, 0.7353], ["B", 0.6596, 0.1748, 0.7485], ["B", 0.147, 0.4524, 0.7587], ["O", 0.1727, 0.1646, 0.6421], ["B", 0.7919, 0.0691, 0.8216], ["O", 0.0139, 0.0309, 0.6786], ["O", 0.5416, 0.1628, 0.8647], ["O", 0.7528, 0.2888, 0.8471], ["O", 0.762, 0.7064, 0.7776], ["O", 0.2228, 0.1753, 0.7741], ["B", 0.6596, 0.4998, 0.9552], ["O", 0.7918, 0.1723, 0.6046], ["B", 0.007, 0.2161, 0.8794], ["O", 0.2391, 0.5933, 0.6888], ["O", 0.6597, 0.3638, 0.9661], ["O", 0.058, 0.4627, 0.774], ["O", 0.7004, 0.4055, 0.6602], ["B", 0.6042, 0.2318, 0.8391], ["B", 0.9183, 0.8903, 0.6685], ["O", 0.165, 0.8311, 0.965], ["O", 0.9825, 0.63, 0.8476], ["B", 0.6093, 0.3099, 0.789], ["O", 0.5064, 0.1892, 0.6804], ["O", 0.846, 0.1713, 0.97], ["O", 0.0159, 0.601, 0.6843], ["B", 0.6583, 0.1747, 0.6127], ["O", 0.5476, 0.2437, 0.8158], ["O", 0.9171, 0.0321, 0.7447], ["O", 0.0331, 0.039, 0.6022], ["B", 0.1865, 0.8419, 0.9343], ["O", 0.4452, 0.7249, 0.8678], ["O", 0.1398, 0.8132, 0.6032], ["B", 0.3521, 0.6683, 0.8485], ["O", 0.1975, 0.7632, 0.7141], ["O", 0.7349, 0.2165, 0.898], ["O", 0.5687, 0.606, 0.7169], ["B", 0.2131, 0.1961, 0.9016], ["O", 0.5306, 0.5009, 0.966], ["B", 0.6776, 0.6009, 0.9071], ["O", 0.6788, 0.8751, 0.9665], ["O", 0.6763, 0.9722, 0.8321], ["B", 0.4729, 0.498, 0.704], ["O", 0.0059, 0.5453, 0.6031], ["B", 0.0035, 0.6838, 0.6124], ["Sr", 0.0065, 0.4244, 0.8239], ["B", 0.6873, 0.2166, 0.8722], ["O", 0.1072, 0.3048, 0.966], ["O", 0.729, 0.4684, 0.7949], ["O", 0.4999, 0.7091, 0.6444], ["O", 0.645, 0.1698, 0.6437], ["B", 0.357, 0.2481, 0.7749], ["Sr", 0.8884, 0.8569, 0.9278], ["B", 0.1538, 0.6455, 0.6951], ["O", 0.2965, 0.647, 0.9666], ["O", 0.0088, 0.3334, 0.8702], ["O", 0.6636, 0.3062, 0.6025], ["O", 0.2974, 0.1672, 0.602], ["B", 0.9442, 0.7208, 0.8417], ["O", 0.3761, 0.3929, 0.6904], ["B", 0.66, 0.9852, 0.9541], ["Sr", 0.95, 0.5373, 0.8984], ["Sr", 0.9841, 0.977, 0.7906], ["O", 0.2931, 0.1601, 0.9655], ["O", 0.0307, 0.2548, 0.664], ["O", 0.1292, 0.1059, 0.9257], ["Sr", 0.9221, 0.407, 0.647], ["O", 0.7443, 0.1121, 0.7469], ["Sr", 0.8365, 0.7777, 0.7278], ["B", 0.5209, 0.1067, 0.7022], ["O", 0.1667, 0.3045, 0.6031], ["B", 0.1998, 0.885, 0.7017], ["O", 0.8164, 0.8683, 0.6508], ["O", 0.0745, 0.8334, 0.7677], ["B", 0.1594, 0.5755, 0.9521], ["O", 0.7963, 0.6373, 0.9658], ["O", 0.2186, 0.0005, 0.7148], ["O", 0.6304, 0.8159, 0.6032], ["B", 0.1628, 0.1674, 0.6119], ["O", 0.363, 0.681, 0.6036], ["O", 0.321, 0.8538, 0.7657], ["Sr", 0.4232, 0.7646, 0.7282], ["O", 0.5238, 0.0387, 0.6029], ["O", 0.2393, 0.4428, 0.7437], ["B", 0.969, 0.2467, 0.9535], ["B", 0.1578, 0.1027, 0.9528], ["O", 0.7752, 0.6366, 0.8862], ["O", 0.4939, 0.328, 0.7745], ["B", 0.744, 0.5876, 0.7858], ["B", 0.0225, 0.7251, 0.669], ["O", 0.1664, 0.8552, 0.6725], ["Sr", 0.4897, 0.1757, 0.9232], ["O", 0.0287, 0.0169, 0.968], ["O", 0.1632, 0.5733, 0.9251], ["O", 0.5543, 0.012, 0.9658], ["Sr", 0.709, 0.8149, 0.8652], ["O", 0.062, 0.7829, 0.9198], ["O", 0.7052, 0.9131, 0.7171], ["O", 0.0291, 0.5123, 0.9675], ["O", 0.1249, 0.1954, 0.8808], ["O", 0.4883, 0.9717, 0.697], ["B", 0.6183, 0.2643, 0.6614], ["B", 0.1985, 0.8437, 0.7651], ["Sr", 0.6974, 0.6131, 0.6389], ["Sr", 0.1617, 0.1897, 0.7203], ["O", 0.6251, 0.692, 0.9127], ["O", 0.8701, 0.6765, 0.6008], ["O", 0.9813, 0.6737, 0.6413], ["Sr", 0.2873, 0.464, 0.6472], ["B", 0.0633, 0.1511, 0.6601], ["O", 0.9191, 0.7697, 0.681], ["Sr", 0.6591, 0.9495, 0.6656], ["O", 0.259, 0.6077, 0.8302]]}, "structure_after_r2scan": {"lattice_angstrom": [[9.228, 5.328, 0.0], [-9.228, 5.328, 0.0], [0.0, 0.0, 48.168]], "sites_fractional": [["Si", 0.0001, 0.506, 0.5689], ["Si", 0.1626, 0.8316, 0.5691], ["Si", 0.0022, 0.0048, 0.5684], ["Si", 0.1656, 0.3302, 0.5688], ["Si", 0.3372, 0.6686, 0.569], ["Si", 0.3271, 0.1677, 0.5683], ["Si", 0.4992, 0.4985, 0.5713], ["Si", 0.6619, 0.8322, 0.569], ["Si", 0.5015, 0.0058, 0.5682], ["Si", 0.665, 0.3309, 0.5682], ["Si", 0.8371, 0.6689, 0.5674], ["Si", 0.8254, 0.1671, 0.5701], ["C", 0.1695, 0.6684, 0.5561], ["C", 0.3305, 0.9999, 0.5571], ["C", 0.1651, 0.1683, 0.5538], ["C", 0.3326, 0.4995, 0.5567], ["C", 0.4992, 0.8367, 0.5556], ["C", 0.4983, 0.3327, 0.5567], ["C", 0.6665, 0.6669, 0.5569], ["C", 0.8306, 0.0009, 0.5576], ["C", 0.6656, 0.1674, 0.5542], ["C", 0.8315, 0.4991, 0.5553], ["C", 0.0008, 0.8372, 0.5551], ["C", 0.9977, 0.3344, 0.5581], ["Si", 0.1676, 0.6669, 0.5168], ["Si", 0.3324, 0.9996, 0.517], ["Si", 0.1666, 0.167, 0.5159], ["Si", 0.3332, 0.4995, 0.5172], ["Si", 0.4997, 0.8341, 0.5166], ["Si", 0.4996, 0.3334, 0.5171], ["Si", 0.6664, 0.6663, 0.5172], ["Si", 0.8325, 0.0, 0.5173], ["Si", 0.6666, 0.1667, 0.5161], ["Si", 0.8326, 0.4992, 0.5165], ["Si", 0.0005, 0.8345, 0.5164], ["Si", 0.9993, 0.3334, 0.5174], ["C", 0.1667, 0.5, 0.5037], ["C", 0.3333, 0.8333, 0.5037], ["C", 0.1667, 1.0, 0.5037], ["C", 0.3333, 0.3333, 0.5037], ["C", 0.5, 0.6667, 0.5037], ["C", 0.5, 0.1667, 0.5037], ["C", 0.6667, 0.5, 0.5037], ["C", 0.8333, 0.8333, 0.5037], ["C", 0.6667, 1.0, 0.5037], ["C", 0.8333, 0.3333, 0.5037], ["C", 0.0, 0.6667, 0.5037], ["C", 0.0, 0.1667, 0.5037], ["Si", 0.1667, 0.5, 0.4644], ["Si", 0.3333, 0.8333, 0.4644], ["Si", 0.1667, 1.0, 0.4644], ["Si", 0.3333, 0.3333, 0.4644], ["Si", 0.5, 0.6667, 0.4644], ["Si", 0.5, 0.1667, 0.4644], ["Si", 0.6667, 0.5, 0.4644], ["Si", 0.8333, 0.8333, 0.4644], ["Si", 0.6667, 1.0, 0.4644], ["Si", 0.8333, 0.3333, 0.4644], ["Si", 0.0, 0.6667, 0.4644], ["Si", 0.0, 0.1667, 0.4644], ["C", 0.1667, 0.6667, 0.4513], ["C", 0.3333, 0.0, 0.4513], ["C", 0.1667, 0.1667, 0.4513], ["C", 0.3333, 0.5, 0.4513], ["C", 0.5, 0.8333, 0.4513], ["C", 0.5, 0.3333, 0.4513], ["C", 0.6667, 0.6667, 0.4513], ["C", 0.8333, 0.0, 0.4513], ["C", 0.6667, 0.1667, 0.4513], ["C", 0.8333, 0.5, 0.4513], ["C", 0.0, 0.8333, 0.4513], ["C", 0.0, 0.3333, 0.4513], ["Si", 0.1667, 0.6667, 0.4121], ["Si", 0.3333, 0.0, 0.4121], ["Si", 0.1667, 0.1667, 0.4121], ["Si", 0.3333, 0.5, 0.4121], ["Si", 0.5, 0.8333, 0.4121], ["Si", 0.5, 0.3333, 0.4121], ["Si", 0.6667, 0.6667, 0.4121], ["Si", 0.8333, 0.0, 0.4121], ["Si", 0.6667, 0.1667, 0.4121], ["Si", 0.8333, 0.5, 0.4121], ["Si", 0.0, 0.8333, 0.4121], ["Si", 0.0, 0.3333, 0.4121], ["C", 1.0, 0.5, 0.3992], ["C", 0.1667, 0.8333, 0.3992], ["C", 0.0, 0.0, 0.3992], ["C", 0.1667, 0.3333, 0.3992], ["C", 0.3333, 0.6667, 0.3992], ["C", 0.3333, 0.1667, 0.3992], ["C", 0.5, 0.5, 0.3992], ["C", 0.6667, 0.8333, 0.3992], ["C", 0.5, 1.0, 0.3992], ["C", 0.6667, 0.3333, 0.3992], ["C", 0.8333, 0.6667, 0.3992], ["C", 0.8333, 0.1667, 0.3992], ["Si", 1.0, 0.5, 0.3598], ["Si", 0.1667, 0.8333, 0.3598], ["Si", 0.0, 0.0, 0.3598], ["Si", 0.1667, 0.3333, 0.3598], ["Si", 0.3333, 0.6667, 0.3598], ["Si", 0.3333, 0.1667, 0.3598], ["Si", 0.5, 0.5, 0.3598], ["Si", 0.6667, 0.8333, 0.3598], ["Si", 0.5, 1.0, 0.3598], ["Si", 0.6667, 0.3333, 0.3598], ["Si", 0.8333, 0.6667, 0.3598], ["Si", 0.8333, 0.1667, 0.3598], ["C", 0.1667, 0.6667, 0.3467], ["C", 0.3333, 0.0, 0.3467], ["C", 0.1667, 0.1667, 0.3467], ["C", 0.3333, 0.5, 0.3467], ["C", 0.5, 0.8333, 0.3467], ["C", 0.5, 0.3333, 0.3467], ["C", 0.6667, 0.6667, 0.3467], ["C", 0.8333, 0.0, 0.3467], ["C", 0.6667, 0.1667, 0.3467], ["C", 0.8333, 0.5, 0.3467], ["C", 0.0, 0.8333, 0.3467], ["C", 0.0, 0.3333, 0.3467], ["H", 0.1667, 0.6667, 0.3245], ["H", 0.3333, 0.0, 0.3245], ["H", 0.1667, 0.1667, 0.3245], ["H", 0.3333, 0.5, 0.3245], ["H", 0.5, 0.8333, 0.3245], ["H", 0.5, 0.3333, 0.3245], ["H", 0.6667, 0.6667, 0.3245], ["H", 0.8333, 0.0, 0.3245], ["H", 0.6667, 0.1667, 0.3245], ["H", 0.8333, 0.5, 0.3245], ["H", 0.0, 0.8333, 0.3245], ["H", 0.0, 0.3333, 0.3245], ["Si", 0.0044, 0.5031, 0.0006], ["Si", 0.1677, 0.8322, 0.9978], ["Si", 0.0038, 0.0003, 0.0018], ["Si", 0.1567, 0.3272, 0.9999], ["Si", 0.3276, 0.6624, 0.0001], ["Si", 0.3293, 0.1664, 1.0], ["Si", 0.5026, 0.4985, 0.9987], ["Si", 0.6675, 0.836, 0.0005], ["Si", 0.5078, 0.0004, 0.9995], ["Si", 0.6658, 0.3358, 0.9998], ["Si", 0.8282, 0.6608, 0.9991], ["Si", 0.8367, 0.1701, 0.0034], ["C", 0.1674, 0.6694, 0.0136], ["C", 0.3368, 0.0006, 0.0108], ["C", 0.1664, 0.1676, 0.0141], ["C", 0.3312, 0.4953, 0.0109], ["C", 0.4976, 0.8301, 0.0126], ["C", 0.4972, 0.331, 0.013], ["C", 0.6658, 0.6681, 0.0127], ["C", 0.8354, 0.0001, 0.0138], ["C", 0.6675, 0.1689, 0.0131], ["C", 0.8348, 0.4994, 0.0128], ["C", 0.9987, 0.8295, 0.0118], ["C", 0.0006, 0.3365, 0.0148], ["Si", 0.1666, 0.6676, 0.0523], ["Si", 0.3343, 0.9999, 0.0514], ["Si", 0.167, 0.1675, 0.0528], ["Si", 0.3329, 0.4985, 0.0515], ["Si", 0.4989, 0.8323, 0.0521], ["Si", 0.499, 0.3326, 0.0521], ["Si", 0.6664, 0.6671, 0.052], ["Si", 0.8338, 0.9993, 0.0528], ["Si", 0.6663, 0.1676, 0.0524], ["Si", 0.8339, 0.4999, 0.0521], ["Si", 0.9993, 0.8316, 0.0517], ["Si", 0.0005, 0.3344, 0.0531], ["C", 0.1667, 0.5, 0.0652], ["C", 0.3333, 0.8333, 0.0652], ["C", 0.1667, 1.0, 0.0652], ["C", 0.3333, 0.3333, 0.0652], ["C", 0.5, 0.6667, 0.0652], ["C", 0.5, 0.1667, 0.0652], ["C", 0.6667, 0.5, 0.0652], ["C", 0.8333, 0.8333, 0.0652], ["C", 0.6667, 1.0, 0.0652], ["C", 0.8333, 0.3333, 0.0652], ["C", 0.0, 0.6667, 0.0652], ["C", 0.0, 0.1667, 0.0652], ["Si", 0.1667, 0.5, 0.1045], ["Si", 0.3333, 0.8333, 0.1045], ["Si", 0.1667, 1.0, 0.1045], ["Si", 0.3333, 0.3333, 0.1045], ["Si", 0.5, 0.6667, 0.1045], ["Si", 0.5, 0.1667, 0.1045], ["Si", 0.6667, 0.5, 0.1045], ["Si", 0.8333, 0.8333, 0.1045], ["Si", 0.6667, 1.0, 0.1045], ["Si", 0.8333, 0.3333, 0.1045], ["Si", 0.0, 0.6667, 0.1045], ["Si", 0.0, 0.1667, 0.1045], ["C", 0.1667, 0.6667, 0.1176], ["C", 0.3333, 0.0, 0.1176], ["C", 0.1667, 0.1667, 0.1176], ["C", 0.3333, 0.5, 0.1176], ["C", 0.5, 0.8333, 0.1176], ["C", 0.5, 0.3333, 0.1176], ["C", 0.6667, 0.6667, 0.1176], ["C", 0.8333, 0.0, 0.1176], ["C", 0.6667, 0.1667, 0.1176], ["C", 0.8333, 0.5, 0.1176], ["C", 0.0, 0.8333, 0.1176], ["C", 0.0, 0.3333, 0.1176], ["Si", 0.1667, 0.6667, 0.1568], ["Si", 0.3333, 0.0, 0.1568], ["Si", 0.1667, 0.1667, 0.1568], ["Si", 0.3333, 0.5, 0.1568], ["Si", 0.5, 0.8333, 0.1568], ["Si", 0.5, 0.3333, 0.1568], ["Si", 0.6667, 0.6667, 0.1568], ["Si", 0.8333, 0.0, 0.1568], ["Si", 0.6667, 0.1667, 0.1568], ["Si", 0.8333, 0.5, 0.1568], ["Si", 0.0, 0.8333, 0.1568], ["Si", 0.0, 0.3333, 0.1568], ["C", 1.0, 0.5, 0.1698], ["C", 0.1667, 0.8333, 0.1698], ["C", 0.0, 0.0, 0.1698], ["C", 0.1667, 0.3333, 0.1698], ["C", 0.3333, 0.6667, 0.1698], ["C", 0.3333, 0.1667, 0.1698], ["C", 0.5, 0.5, 0.1698], ["C", 0.6667, 0.8333, 0.1698], ["C", 0.5, 1.0, 0.1698], ["C", 0.6667, 0.3333, 0.1698], ["C", 0.8333, 0.6667, 0.1698], ["C", 0.8333, 0.1667, 0.1698], ["Si", 1.0, 0.5, 0.2091], ["Si", 0.1667, 0.8333, 0.2091], ["Si", 0.0, 0.0, 0.2091], ["Si", 0.1667, 0.3333, 0.2091], ["Si", 0.3333, 0.6667, 0.2091], ["Si", 0.3333, 0.1667, 0.2091], ["Si", 0.5, 0.5, 0.2091], ["Si", 0.6667, 0.8333, 0.2091], ["Si", 0.5, 1.0, 0.2091], ["Si", 0.6667, 0.3333, 0.2091], ["Si", 0.8333, 0.6667, 0.2091], ["Si", 0.8333, 0.1667, 0.2091], ["C", 0.1667, 0.6667, 0.2222], ["C", 0.3333, 0.0, 0.2222], ["C", 0.1667, 0.1667, 0.2222], ["C", 0.3333, 0.5, 0.2222], ["C", 0.5, 0.8333, 0.2222], ["C", 0.5, 0.3333, 0.2222], ["C", 0.6667, 0.6667, 0.2222], ["C", 0.8333, 0.0, 0.2222], ["C", 0.6667, 0.1667, 0.2222], ["C", 0.8333, 0.5, 0.2222], ["C", 0.0, 0.8333, 0.2222], ["C", 0.0, 0.3333, 0.2222], ["H", 0.1667, 0.6667, 0.2444], ["H", 0.3333, 0.0, 0.2444], ["H", 0.1667, 0.1667, 0.2444], ["H", 0.3333, 0.5, 0.2444], ["H", 0.5, 0.8333, 0.2444], ["H", 0.5, 0.3333, 0.2444], ["H", 0.6667, 0.6667, 0.2444], ["H", 0.8333, 0.0, 0.2444], ["H", 0.6667, 0.1667, 0.2444], ["H", 0.8333, 0.5, 0.2444], ["H", 0.0, 0.8333, 0.2444], ["H", 0.0, 0.3333, 0.2444], ["B", 0.5008, 0.7256, 0.6167], ["O", 0.6022, 0.1283, 0.7299], ["Sr", 0.4289, 0.721, 0.9177], ["O", 0.9367, 0.7932, 0.8357], ["Sr", 0.3314, 0.024, 0.6389], ["O", 0.8676, 0.0656, 0.8893], ["O", 0.95, 0.1241, 0.8096], ["O", 0.9482, 0.2289, 0.9263], ["O", 0.3287, 0.8909, 0.9254], ["O", 0.6664, 0.4792, 0.9257], ["O", 0.6976, 0.0095, 0.9269], ["O", 0.5006, 0.5009, 0.6046], ["B", 0.8182, 0.1264, 0.9107], ["O", 0.3536, 0.2183, 0.8986], ["O", 0.7022, 0.1921, 0.775], ["B", 0.8158, 0.9707, 0.7373], ["B", 0.6962, 0.1303, 0.7495], ["B", 0.1671, 0.4085, 0.7574], ["O", 0.1666, 0.1583, 0.6418], ["B", 0.8218, 0.0382, 0.8174], ["O", 0.0302, 0.015, 0.6791], ["O", 0.5556, 0.1148, 0.8638], ["O", 0.7648, 0.2598, 0.8465], ["O", 0.7841, 0.6514, 0.7809], ["O", 0.2632, 0.1375, 0.7726], ["B", 0.6594, 0.4911, 0.9551], ["O", 0.789, 0.1682, 0.604], ["B", 0.0089, 0.1839, 0.8789], ["O", 0.2302, 0.5383, 0.6847], ["O", 0.6592, 0.3567, 0.9662], ["O", 0.0841, 0.4278, 0.7729], ["O", 0.7054, 0.396, 0.6613], ["B", 0.6164, 0.1821, 0.8381], ["B", 0.9329, 0.8705, 0.6715], ["O", 0.1653, 0.8323, 0.9644], ["O", 0.0018, 0.603, 0.8485], ["B", 0.6385, 0.259, 0.7891], ["O", 0.5441, 0.1796, 0.6859], ["O", 0.848, 0.1729, 0.9695], ["O", 0.0273, 0.5792, 0.6819], ["B", 0.6553, 0.1723, 0.6121], ["O", 0.5597, 0.1839, 0.814], ["O", 0.9442, 0.9764, 0.7454], ["O", 0.0283, 0.035, 0.6017], ["B", 0.1904, 0.8282, 0.9338], ["O", 0.4582, 0.7031, 0.8666], ["O", 0.1385, 0.8089, 0.6033], ["B", 0.3666, 0.636, 0.8475], ["O", 0.2292, 0.7354, 0.7086], ["O", 0.7525, 0.2145, 0.8981], ["O", 0.5774, 0.5491, 0.7135], ["B", 0.2141, 0.1599, 0.8998], ["O", 0.5314, 0.4965, 0.9655], ["B", 0.6875, 0.5854, 0.9059], ["O", 0.6764, 0.8687, 0.9663], ["O", 0.7014, 0.9416, 0.8263], ["B", 0.4808, 0.4444, 0.7], ["O", 0.0052, 0.5401, 0.6025], ["B", 0.0028, 0.6777, 0.6124], ["Sr", 0.0227, 0.3939, 0.8226], ["B", 0.7014, 0.1938, 0.872], ["O", 0.1111, 0.3, 0.966], ["O", 0.7586, 0.4152, 0.7973], ["O", 0.5066, 0.7015, 0.6438], ["O", 0.6427, 0.1637, 0.6429], ["B", 0.3975, 0.2089, 0.7735], ["Sr", 0.8974, 0.8399, 0.9293], ["B", 0.1637, 0.6104, 0.6913], ["O", 0.301, 0.6448, 0.9663], ["O", 0.0217, 0.3051, 0.8693], ["O", 0.6639, 0.3057, 0.6022], ["O", 0.2936, 0.1624, 0.602], ["B", 0.9663, 0.6969, 0.8434], ["O", 0.3819, 0.3478, 0.6852], ["B", 0.6567, 0.9776, 0.954], ["Sr", 0.956, 0.5122, 0.8988], ["Sr", 0.025, 0.9435, 0.7906], ["O", 0.2977, 0.1571, 0.9655], ["O", 0.968, 0.186, 0.659], ["O", 0.1362, 0.0867, 0.9255], ["Sr", 0.9237, 0.3893, 0.6445], ["O", 0.7936, 0.0837, 0.7459], ["Sr", 0.835, 0.7113, 0.7297], ["B", 0.5542, 0.076, 0.7031], ["O", 0.1638, 0.3005, 0.6027], ["B", 0.2323, 0.8593, 0.6974], ["O", 0.8311, 0.8432, 0.6532], ["O", 0.0979, 0.7893, 0.7647], ["B", 0.165, 0.5661, 0.9519], ["O", 0.7972, 0.6313, 0.9656], ["O", 0.2713, 0.9813, 0.7102], ["O", 0.633, 0.818, 0.6031], ["B", 0.1574, 0.1612, 0.6116], ["O", 0.3658, 0.6763, 0.6033], ["O", 0.337, 0.7932, 0.7621], ["Sr", 0.4495, 0.7297, 0.7226], ["O", 0.5213, 0.0379, 0.6023], ["O", 0.2519, 0.39, 0.7417], ["B", 0.9734, 0.2385, 0.9536], ["B", 0.1626, 0.0945, 0.9529], ["O", 0.7763, 0.6048, 0.8842], ["O", 0.5348, 0.2874, 0.7725], ["B", 0.7698, 0.5343, 0.7891], ["B", 0.0334, 0.7067, 0.6683], ["O", 0.1821, 0.8307, 0.6691], ["Sr", 0.498, 0.1579, 0.9243], ["O", 0.0313, 0.0154, 0.9678], ["O", 0.1706, 0.5543, 0.9249], ["O", 0.5552, 0.0096, 0.9658], ["Sr", 0.7241, 0.7926, 0.863], ["O", 0.0665, 0.7626, 0.9191], ["O", 0.7173, 0.8561, 0.7226], ["O", 0.0333, 0.5087, 0.9668], ["O", 0.1181, 0.1486, 0.8794], ["O", 0.5312, 0.9504, 0.6929], ["B", 0.631, 0.2543, 0.6639], ["B", 0.2181, 0.7905, 0.7625], ["Sr", 0.6995, 0.5958, 0.6388], ["Sr", 0.1844, 0.1423, 0.7207], ["O", 0.645, 0.6862, 0.9108], ["O", 0.8698, 0.6721, 0.6006], ["O", 0.9758, 0.6615, 0.6412], ["Sr", 0.3043, 0.4496, 0.6445], ["B", 0.046, 0.1212, 0.6589], ["O", 0.944, 0.7571, 0.6841], ["Sr", 0.6964, 0.961, 0.656], ["O", 0.2784, 0.5681, 0.8287]]}, "definitions": "The barrier for holes is the channel's valence edge less the insulator's, and that for electrons is the insulator's conduction edge less the channel's. By our own rule, the glass's valence edge passes over one filled level for every 20 anions, which in oxides usually puts it 0.2 to 0.7 eV under the highest, and with nitrogen can put it further. Its conduction edge passes over up to as many empty levels that are spread over fewer than ten atoms.", "run_times": ["r²SCAN and HSE06 on the channel's crystal (8 atoms): 8 s on 16 vCPUs (Intel Xeon).", "melt, quench and vibrations of the glass with PET-MAD, 6 runs (122 atoms): 3,415 to 3,608 s each on 4 vCPUs (AMD EPYC).", "r²SCAN relaxation of the glass in the DFT code, 6 runs (122 atoms): 306 to 1,105 s each on 16 vCPUs (AMD EPYC, Intel Xeon).", "levels of the glass in the DFT code, once with HSE06 and twice with dielectric-dependent PBE0, 6 runs (122 atoms): 267 to 363 s each on 16 vCPUs (AMD EPYC).", "melt and quench of the insulator on the channel with PET-MAD, 10 runs (295 atoms): 872 to 2,196 s each on 16 vCPUs (AMD EPYC, Intel Xeon).", "r²SCAN relaxation of the stack in the DFT code, 10 runs (391 atoms): 268 to 475 s each on 16 vCPUs (AMD EPYC, Intel Xeon)."]}